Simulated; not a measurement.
{"formula": "ScZnAl", "space_group": "Imma", "property": "relaxed structure and formation energy", "method": {"name": "r²SCAN", "program": "dft", "known_error": "On alloys and other crystals with few anions or none in our tests, it missed measured formation enthalpies by 0.05 eV per atom and volumes by 1.5% on average. Its competing phases and elements may have used any of our builds. Put on one zero, their energies agreed within 0.13 meV per atom in nine of ten, but about one magnetic run in fifty ended in another state."}, "notes": ["A learned potential took the relaxation's first steps, and DFT finished it. No distortion of lower symmetry was looked for, except any that an order of spins or orbitals brings, so the crystal may be unstable against one.", "The hull is built from a list of measured and predicted phases of these elements, in the same method. Most of those were relaxed by a learned potential and then loosely by DFT, which in a few left the potential's cell as it was.", "In our tests the cohesive energies of 22 transition metals missed by 0.4 eV per atom on average, and a compound carries its elements' errors in proportion.", "The states at the Fermi level are averaged over about 0.1 eV.", "The formation energy is relative to hcp Sc (ferromagnetic in r²SCAN, unlike the real metal; the moments lower that metal by about 40 meV per Sc atom), hcp Zn and fcc Al."], "values": {"formation_energy_eV_per_atom": -0.473, "energy_above_hull_meV_per_atom": 15, "cohesive_energy_eV_per_atom": 3.5, "band_gap_eV": 0.0, "states_at_fermi_level_per_eV_per_atom": 0.73, "unenhanced_sommerfeld_coefficient_mJ_per_K2_per_mol_of_atoms": 1.72, "density_g_per_cm3": 4.42, "volume_Å3_per_atom": 17.21, "magnetic_order": "none", "dimensions_of_bonding": 3, "is_polar": false, "nearest_neighbours_Å": {"Zn–Zn": 2.61, "Zn–Al": 2.63, "Sc–Al": 3.08}, "neighbours": {"Sc": "6 Al at 3.08 Å, 6 Zn (2 at 3.08 and 4 at 3.11 Å) and 4 Sc (2 at 3.20 and 2 at 3.25 Å)", "Zn": "2 Zn at 2.61 Å, 4 Al at 2.63 Å and 6 Sc (2 at 3.08 and 4 at 3.11 Å) [icosahedron]", "Al": "4 Zn at 2.63 Å, 2 Al at 2.66 Å and 6 Sc at 3.08 Å [icosahedron]"}, "lowest_mixture_of_other_formulas": [{"formula": "Sc3Zn4Al2", "space_group": "C2/m", "share_of_atoms": 0.6, "formation_energy_eV_per_atom": -0.456, "structure_is_from": "Alexandria"}, {"formula": "Sc2ZnAl3", "space_group": "R-3m", "share_of_atoms": 0.4, "formation_energy_eV_per_atom": -0.508, "structure_is_by_analogy": true}], "energy_above_that_mixture_meV_per_atom": 3}, "structure": {"cell": {"a": 5.22, "b": 5.329, "c": 7.423}, "sites": [["Sc", "4e", 0, 0.25, 0.6256], ["Zn", "4c", 0.25, 0.25, 0.25], ["Al", "4a", 0, 0, 0]], "relaxed_in": "r²SCAN", "before_relaxation": {"source": "a calculated one from the Alexandria database", "space_group": "Imma", "cell": {"a": 5.251, "b": 5.36, "c": 7.475}, "sites": [["Sc", "4e", 0, 0.25, 0.6261], ["Zn", "4c", 0.25, 0.25, 0.25], ["Al", "4a", 0, 0, 0]]}}, "notes_on_the_results": {"notes": ["The crystal lies 15 meV per atom above another structure of this formula, one from our own calculations in space group P6_3mc. That structure has a formation energy of −0.489 eV per atom and 17.9 Å³ per atom, and is listed with 6 atoms in its primitive cell. On its own mesh of k-points, that structure's gap is zero in r²SCAN.", "The relaxed crystal is itself among the listed phases, one from Alexandria.", "No lower state came from starting with parallel or opposed spins."]}, "run_times": {"relaxation_and_ground_state": ["The learned potential PET-MAD, first guess at the structure, which DFT may not use (6 atoms): 16 s on 4 vCPUs (Intel Xeon).", "r²SCAN single point, 10 runs: from 6 s (6 atoms, 300 k-points, light settings) to 21 s (12 atoms, 150 k-points, spin-polarised, light settings) on 4 vCPUs (AMD EPYC), summing to 2.2 min.", "r²SCAN single point, 2 runs (12 atoms, 192 k-points, spin-polarised, light settings): 9 to 10 s each on 16 vCPUs (AMD EPYC).", "r²SCAN relaxation (6 atoms, 7×7×7 k-mesh, 5 steps): 10 s on 4 vCPUs (AMD EPYC).", "r²SCAN single point with band energies (6 atoms, 432 k-points, bands at 326 k-points): 7 s on 16 vCPUs (AMD EPYC).", "Together these used 18 vCPU-minutes."]}}